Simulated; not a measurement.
{"formula": "Mn3O4F2", "space_group": "C2/m", "property": "refractive index and optical absorption", "method": {"name": "r²SCAN+U by independent particles, moved to HSE06's gap, without excitons, local fields, phonons or spin–orbit coupling", "program": "dft", "known_error": "We have no test on magnets, and in our tests on 54 other crystals with direct gaps over 1.2 eV, it missed the refractive index measured below the gap by 3% on average."}, "notes": ["The onsets share the error of HSE06's gap. In our tests on 44 magnetic insulators of 3d metals, HSE06 missed the measured gap, mostly an edge of absorption, by 0.7 eV on average, and was usually too wide.", "Coordinates of k are in the reciprocal axes of the conventional cell.", "The remaining notes are on the crystal's structure and ground state.", "In our tests on oxides, the gap in r²SCAN with a U missed measured ones by 0.5 eV on average, and was about as often too wide as too narrow.", "r²SCAN+U can choose the wrong magnetic order, or give one to a crystal that really has none."], "caution": "Some of these results are doubtful; see the notes after them.", "structure": {"cell": {"a": 6.67, "b": 6.202, "c": 8.919, "beta": 90.74}, "sites": [["Mn", "2a", 0, 0, 0], ["Mn", "2d", 0, 0.5, 0.5], ["Mn", "4i", 0.0091, 0, 0.6762], ["Mn", "4i", 0.4765, 0, 0.8341], ["O", "4g", 0, 0.3073, 0], ["O", "4i", 0.1905, 0, 0.8386], ["O", "8j", 0.0134, 0.3054, 0.3296], ["F", "4i", 0.1862, 0, 0.4866], ["F", "4i", 0.2314, 0, 0.1672]], "relaxed_in": "r²SCAN+U (U = 1.7 eV on Mn)", "starting_structure": "a calculated one from the Materials Project"}, "values": {"refractive_index_at_long_wavelengths": 2.4, "electronic_permittivity": 5.77, "refractive_index_at_589_nm": 2.93, "refractive_index_at_589_nm_by_polarisation": {"nearly perpendicular to the ab plane": 2.65, "at 7° from a": 3.0, "along b": 3.13}, "birefringence_at_long_wavelengths": 0.146, "birefringence_at_589_nm": 0.481, "abbe_number": null, "onset_of_direct_absorption_at_1_per_μm_eV": 2.08, "onset_above_band_gap_eV": 0.21, "onset_of_direct_absorption_at_10_per_μm_eV": 2.28, "direct_absorption_at_589_nm_per_μm": 1.6, "efficiency_of_an_ideal_solar_cell_0.5_μm_thick_by_direct_absorption_percent": 19.2}, "ground_state": {"method": "r²SCAN+U", "program": "dft", "energy_above_hull_meV_per_atom": 40, "magnetic_order": "ferrimagnetic"}, "notes_on_the_results": {"notes": ["Every transition is moved up by 1.24 eV, which makes the least direct gap 2.00 eV, as in HSE06. The band gap in HSE06 is 1.88 eV, and without phonons nothing is absorbed between the two.", "The transition across r²SCAN+U's least direct gap, at a point near k = (0.06, 0, −0.02), is forbidden or nearly so: its Kane energy 2|p|²/m is under 0.01 eV. The first transition at that point whose mean Kane energy is 1 eV or more lies 2.15 eV higher.", "Some polarisation reaches 1 per μm at 2.05 eV, and at 2.32 eV all of them do, a spread of 0.28 eV. The first polarisation lies at 18° from a and the last nearly perpendicular to the ab plane, 66° apart.", "Up to 9 eV, the mean ε₂, smoothed by 0.1 eV, has peaks of 3.6 at 3.1 eV, 6.5 at 5.2 eV and 6.9 at 6.0 eV.", "Light of 589 nm lies above the direct gap, so the index there is the real part of a complex one, which we haven't tested and which can change fast with the wavelength. The mean index rises by 0.0917 from 656 to 486 nm, for an Abbe number of 21.2, which doesn't count, since the crystal absorbs at or near those wavelengths.", "Sunlight (AM1.5G) offers 17.6 mA/cm² above the band gap of 1.88 eV, of which a film 500 nm thick on a mirror, with no reflection at its front, absorbs 13.3 by direct transitions. With only the radiative loss of a perfect absorber with that gap, a film's efficiency would be 19.2%. That is as uncertain as the absorption near the edge.", "The shift exceeds the gap that it corrects, so the strength of the absorption near the edge is uncertain. Where that absorption is strong, the index is uncertain too, even at long wavelengths. In a magnet one shift for all transitions is crude, and those within an ion's own shell, which colour many such crystals, are missing."]}, "run_times": {"this_property": ["HSE06 single point with band energies (18 atoms, 48 k-points, bands at 8 k-points, spin-polarised): 33 s on 16 vCPUs (AMD EPYC).", "r²SCAN+U single point with independent-particle optics (18 atoms, 240 k-points, 165 bands, k·p interpolation between the k-points, spin-polarised): 99 s on 16 vCPUs (Intel Xeon).", "r²SCAN+U single point with independent-particle optics (18 atoms, 240 k-points, 1 k-point for the optics, 53 empty bands, spin-polarised): 82 s on 16 vCPUs (Intel Xeon).", "Together these used 57 vCPU-minutes."]}}